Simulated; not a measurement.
{"formula": "Ca2Au4Ga3Al", "space_group": "P-4m2", "property": "relaxed structure and formation energy", "method": {"name": "r²SCAN", "program": "our DFT code", "known_error": "On alloys and other crystals with few anions or none in our tests, it missed measured formation enthalpies by 0.05 eV per atom and volumes by 1.5% on average. Its competing phases and elements may have used any of our builds. Put on one zero, their energies agreed within 0.13 meV per atom in nine of ten, but about one magnetic run in fifty ended in another state."}, "notes": ["A learned potential took the relaxation's first steps, and DFT finished it. No distortion of lower symmetry was looked for, except any that an order of spins or orbitals brings, so the crystal may be unstable against one.", "The values with spin–orbit coupling rest on a further run, with no atom moved. All the others leave it out. In our tests on six compounds, our DFT code and VASP differed by 0.01 eV per atom on average in the coupling's effect on the formation energy.", "The hull is built from a list of measured and predicted phases of these elements, in the same method. Most of those were relaxed by a learned potential and then loosely by DFT, which in a few left the potential's cell as it was.", "In our tests the cohesive energies of 22 transition metals missed by 0.4 eV per atom on average, and a compound carries its elements' errors in proportion.", "The states at the Fermi level are averaged over about 0.1 eV.", "A label such as Au1 counts that element's sites, in the structure's order.", "The formation energy is relative to fcc Ca, fcc Au, α-Ga and fcc Al.", "Our list of phases has no other structure of this formula, so none was compared."], "structure": {"cell": {"a": 4.349, "c": 10.681}, "sites": [["Ca", "2g", 0, 0.5, 0.2473], ["Au", "1a", 0, 0, 0], ["Au", "1b", 0.5, 0.5, 0], ["Au", "2g", 0, 0.5, 0.6325], ["Ga", "1c", 0.5, 0.5, 0.5], ["Ga", "2g", 0, 0.5, 0.8681], ["Al", "1d", 0, 0, 0.5]], "relaxed_in": "r²SCAN", "before_relaxation": {"source": "a calculated one from the Alexandria database", "space_group": "P-4m2", "cell": {"a": 4.387, "c": 10.831}, "sites": [["Ca", "2g", 0, 0.5, 0.2483], ["Au", "1a", 0, 0, 0], ["Au", "1b", 0.5, 0.5, 0], ["Au", "2g", 0, 0.5, 0.6331], ["Ga", "1c", 0.5, 0.5, 0.5], ["Ga", "2g", 0, 0.5, 0.8678], ["Al", "1d", 0, 0, 0.5]]}}, "values": {"formation_energy_eV_per_atom": -0.63, "energy_above_hull_meV_per_atom": 2, "cohesive_energy_eV_per_atom": 3.63, "band_gap_eV": 0.0, "states_at_fermi_level_per_eV_per_atom": 0.37, "unenhanced_sommerfeld_coefficient_mJ_per_K2_per_mol_of_atoms": 0.88, "density_g_per_cm3": 9.08, "volume_Å3_per_atom": 20.2, "magnetic_order": "none", "formation_energy_with_spin_orbit_eV_per_atom": -0.652, "band_gap_with_spin_orbit_eV": 0.0, "states_at_fermi_level_with_spin_orbit_per_eV_per_atom": 0.38, "dimensions_of_bonding": 3, "is_polar": false, "nearest_neighbours_Å": {"Au–Ga": 2.52, "Au–Al": 2.59, "Ca–Ga": 3.31}, "neighbours": {"Ca": "6 Ga (4 at 3.31 and 2 at 3.47 Å), 8 Au (4 at 3.33 and 4 at 3.42 Å) and 2 Al at 3.47 Å", "Au1 and Au2": "4 Ga at 2.59 Å, 4 Au at 3.07 Å and 4 Ca at 3.42 Å [distorted cuboctahedron]", "Au3": "3 Ga (1 at 2.52 and 2 at 2.59 Å), 2 Al at 2.59 Å and 4 Ca at 3.33 Å", "Ga1": "4 Au at 2.59 Å, 4 Al at 3.07 Å and 4 Ca at 3.47 Å [distorted cuboctahedron]", "Ga2": "5 Au (1 at 2.52 and 4 at 2.59 Å) and 4 Ca at 3.31 Å", "Al": "4 Au at 2.59 Å, 4 Ga at 3.07 Å and 4 Ca at 3.47 Å [distorted cuboctahedron]"}, "lowest_mixture_of_other_formulas": [{"formula": "Ca2Au3Ga5", "space_group": "Ibam", "share_of_atoms": 0.5, "formation_energy_eV_per_atom": -0.584, "structure_is_from": "Alexandria"}, {"formula": "Ca2Au6Al3", "space_group": "R-3c", "share_of_atoms": 0.367, "formation_energy_eV_per_atom": -0.683, "structure_is_from": "OQMD"}, {"formula": "CaAu2Ga2", "space_group": "P4/nmm", "share_of_atoms": 0.083, "formation_energy_eV_per_atom": -0.605, "structure_is_by_analogy": true}, {"formula": "CaAuGa", "space_group": "Imm2", "share_of_atoms": 0.05, "formation_energy_eV_per_atom": -0.776, "structure_is_by_analogy": true}], "energy_above_that_mixture_meV_per_atom": 2}, "notes_on_the_results": {"notes": ["The CaAuGa in the mixture lies 7 meV per atom below a measured form, which is in space group Pnma (COD 1510615).", "No lower state came from starting with parallel spins."]}, "run_times": {"relaxation_and_ground_state": ["The learned potential PET-MAD, first guess at the structure, which DFT may not use (10 atoms): 13 s on 4 vCPUs (AMD EPYC).", "Our DFT code, r²SCAN single point, 5 runs (10 atoms): from 12 s (192 k-points, light settings) to 28 s (432 k-points) on 4 vCPUs (AMD EPYC), summing to 1.7 min.", "Our DFT code, r²SCAN relaxation, 2 runs (10 atoms): 13 s (196 k-points, 5 steps) and 23 s (432 k-points, 4 steps) on 16 vCPUs (AMD EPYC).", "Our DFT code, r²SCAN single point with band energies (10 atoms, 256 k-points, bands at 121 k-points): 16 s on 16 vCPUs (AMD EPYC).", "Our DFT code, r²SCAN single point with density of states (10 atoms, 147 k-points, 1,176-point k-mesh for the density of states): 14 s on 16 vCPUs (AMD EPYC).", "Our DFT code, r²SCAN+SOC single point with density of states (10 atoms, 147 k-points, 1,176-point k-mesh for the density of states): 35 s on 16 vCPUs (AMD EPYC).", "Together these used 35 vCPU-minutes."]}}